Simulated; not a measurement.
{"material": "amorphous Mo₅₅Zr₃₈Hf₇", "family": "amorphous metals", "design": {"base": "Mo", "second": "Zr", "second_percent": 38, "third": "Hf", "third_percent": 7, "fourth": null, "fourth_percent": 0}, "nominal_atomic_percent": {"Hf": 7.0, "Mo": 55.0, "Zr": 38.0}, "method": "One cell of this glass, which learned potentials quenched from the melt and DFT then relaxed. One cell's values scatter about the glass's. So fast a quench leaves more disorder than a real glass has, and the composition may really crystallise or unmix. VASP then calculated the cells in r²SCAN at one k-point, without spin. A cell counts as relaxed if no force is over 0.15 eV/Å. For the moduli, our DFT code relaxed the atoms of this cell further, to a tolerance of 0.01 eV/Å, in r²SCAN at one k-point, at VASP's volume and with spin treated as in VASP. No atom moved by more than 0.03 Å. Our DFT code then relaxed the atoms again under each of six strains, at ±1%. A cell gives no moduli if an atom then moves by over 0.15 Å. One k-point is coarse for a metal, so a finer mesh could move the moduli either way. The moduli are Voigt's averages, an upper bound. Neighbours are counted within the mean of their solid-angle shells, and their means are over the atoms. The mean bond length averages each kind of bond's median. The formation energy is from the elements' crystals and molecules, whose runs had their own cutoff and k-meshes, with no correction.", "check_against_measurements": {"summary": "Against measurements on amorphous metals, this method's mean error, and its root-mean-square error in a change, were: density 3% high and 9% (31 cases); Young's modulus 9% low and 17% (58 cases, and 2 with no value). Over amorphous materials of all sorts, they were 1% high and 2% for 50 bond lengths, and 1% high and 13% for 53 coordination numbers. No formation energy or thermal conductivity was compared. Magnetisations were compared almost only for alloys rich in Fe, Co and Ni. The spins start parallel, so a dilute alloy can keep a moment here and really be no ferromagnet, as Co₄₅Y₅₅ did, with 0.12 T. Moduli for which DFT relaxed the atoms under strain, as here, weren't compared with measurements. In those that were, a learned potential proposed how the atoms shift, which relaxes them less fully, and so gives stiffer values. So this record's method is probably further below measured moduli, on average, than that comparison shows.", "properties": {"density": {"bar": "missed, with an error in a change of 9%, against a bar of 5.5% and 80% for predicting no change", "least_change_taken_as_resolved": "10%"}, "Young's modulus": {"bar": "unchecked", "least_change_taken_as_resolved": "22%"}}}, "atoms_in_the_cell": {"Hf": 7, "Mo": 55, "Zr": 38}, "density_g_per_cm3": 8.739, "youngs_modulus_gpa": 90.755, "mean_coordination": 12.94, "mean_bond_length_angstrom": 3.044, "formation_energy_ev_per_atom": 0.151, "bulk_modulus_gpa": 147.82, "shear_modulus_gpa": 32.466, "failures": [], "structure_from_the_learned_potential": {"cubic_cell_side_angstrom": 12.385, "positions_angstrom": {"Hf": [[7.488, 3.449, 10.072], [12.346, 8.156, 0.224], [11.432, 4.127, 4.141], [12.286, 10.97, 10.516], [10.898, 1.691, 6.146], [12.095, 7.0, 3.421], [1.708, 11.667, 3.615]], "Mo": [[9.929, 1.492, 3.355], [0.192, 1.575, 3.966], [9.031, 4.68, 12.11], [7.617, 9.155, 1.367], [4.511, 5.775, 0.319], [4.866, 4.878, 10.43], [1.825, 6.025, 4.799], [10.549, 3.191, 10.474], [10.07, 8.635, 4.658], [4.809, 1.346, 0.594], [12.309, 4.759, 9.001], [8.777, 3.807, 2.268], [4.315, 0.407, 3.257], [0.828, 3.364, 11.382], [5.897, 12.246, 5.893], [6.948, 6.415, 11.352], [0.93, 11.057, 0.772], [2.696, 7.865, 0.489], [3.989, 6.237, 8.08], [3.491, 11.32, 1.145], [5.588, 2.631, 5.396], [9.686, 0.171, 10.389], [3.298, 3.449, 12.116], [11.59, 6.17, 6.356], [11.468, 0.135, 2.01], [1.561, 6.162, 7.471], [5.242, 3.783, 7.987], [5.219, 11.325, 8.682], [2.651, 11.541, 9.047], [5.85, 5.938, 5.881], [8.689, 3.073, 4.721], [9.646, 8.137, 2.201], [4.629, 11.267, 11.225], [9.236, 1.798, 8.535], [7.779, 11.486, 8.356], [8.238, 0.763, 5.824], [0.989, 0.16, 6.383], [0.426, 10.577, 7.914], [6.549, 4.556, 3.856], [2.455, 9.779, 11.103], [1.726, 3.815, 3.528], [3.63, 4.525, 5.833], [6.538, 1.47, 7.927], [6.274, 3.516, 0.366], [10.486, 4.026, 7.348], [11.755, 0.97, 11.893], [10.535, 5.805, 1.508], [3.612, 7.608, 5.656], [2.926, 1.775, 4.755], [10.012, 9.746, 9.679], [8.234, 7.317, 6.645], [11.629, 5.555, 11.465], [10.465, 11.787, 7.904], [7.165, 0.489, 10.559], [7.923, 8.716, 8.734]], "Zr": [[2.471, 8.831, 3.006], [5.34, 10.355, 3.723], [4.771, 8.126, 10.265], [6.876, 1.515, 3.049], [9.463, 7.686, 11.649], [9.98, 10.751, 0.216], [1.86, 1.681, 1.634], [6.975, 8.036, 4.058], [4.825, 1.737, 10.166], [9.617, 5.965, 9.107], [2.198, 0.672, 11.26], [2.132, 6.247, 10.675], [3.329, 10.945, 6.082], [0.043, 1.455, 8.928], [1.53, 5.375, 1.334], [10.571, 8.76, 7.192], [11.069, 11.393, 5.109], [9.157, 5.929, 4.483], [0.832, 8.891, 5.65], [5.61, 8.897, 6.994], [5.082, 8.755, 0.88], [8.147, 10.266, 5.988], [12.252, 7.845, 9.427], [4.336, 3.443, 2.598], [8.693, 11.111, 3.148], [7.326, 6.216, 1.6], [3.524, 1.354, 7.4], [1.006, 3.422, 6.423], [2.56, 3.635, 9.117], [11.822, 9.844, 2.729], [7.772, 4.05, 6.937], [6.519, 11.662, 1.01], [2.655, 8.77, 8.258], [7.253, 9.99, 10.967], [4.276, 6.426, 3.099], [11.461, 3.18, 1.205], [8.809, 1.634, 0.376], [6.626, 6.232, 8.695]]}}, "structure_relaxed_by_dft": {"cubic_cell_side_angstrom": 12.383, "positions_angstrom": {"Hf": [[7.498, 3.439, 10.045], [12.25, 8.147, 0.179], [11.393, 4.123, 4.117], [12.336, 10.997, 10.52], [10.866, 1.746, 6.148], [12.158, 6.999, 3.388], [1.698, 11.734, 3.67]], "Mo": [[9.886, 1.451, 3.374], [0.18, 1.613, 3.956], [9.032, 4.652, 12.098], [7.591, 9.167, 1.35], [4.431, 5.867, 0.363], [4.862, 4.873, 10.425], [1.762, 6.006, 4.819], [10.558, 3.182, 10.506], [10.11, 8.609, 4.618], [4.82, 1.303, 0.606], [12.324, 4.711, 8.981], [8.707, 3.774, 2.222], [4.238, 0.418, 3.235], [0.871, 3.379, 11.358], [5.94, 12.239, 5.909], [6.933, 6.38, 11.334], [0.933, 11.051, 0.782], [2.58, 7.961, 0.584], [3.951, 6.243, 8.087], [3.473, 11.297, 1.105], [5.613, 2.614, 5.353], [9.764, 0.143, 10.359], [3.321, 3.456, 12.059], [11.59, 6.189, 6.289], [11.486, 0.126, 2.048], [1.506, 6.204, 7.525], [5.233, 3.742, 7.905], [5.29, 11.311, 8.667], [2.68, 11.5, 9.081], [5.874, 5.928, 5.879], [8.606, 3.129, 4.602], [9.616, 8.149, 2.154], [4.623, 11.229, 11.185], [9.278, 1.849, 8.553], [7.868, 11.46, 8.346], [8.281, 0.767, 5.836], [1.012, 0.262, 6.468], [0.425, 10.557, 7.904], [6.485, 4.624, 3.853], [2.414, 9.714, 11.157], [1.707, 3.807, 3.449], [3.566, 4.526, 5.825], [6.591, 1.435, 7.885], [6.255, 3.481, 0.303], [10.476, 4.058, 7.419], [11.747, 0.982, 11.896], [10.514, 5.796, 1.515], [3.597, 7.574, 5.708], [2.962, 1.89, 4.749], [10.031, 9.672, 9.721], [8.222, 7.331, 6.646], [11.654, 5.569, 11.466], [10.5, 11.82, 7.929], [7.213, 0.517, 10.544], [7.904, 8.7, 8.746]], "Zr": [[2.548, 8.894, 3.166], [5.41, 10.398, 3.787], [4.784, 8.121, 10.327], [6.809, 1.449, 3.086], [9.398, 7.672, 11.652], [10.044, 10.699, 0.214], [1.87, 1.689, 1.578], [6.971, 8.043, 4.019], [4.87, 1.709, 10.139], [9.588, 5.952, 9.147], [2.243, 0.675, 11.221], [2.131, 6.281, 10.698], [3.325, 10.917, 6.097], [0.068, 1.486, 8.933], [1.487, 5.341, 1.287], [10.564, 8.809, 7.198], [11.099, 11.427, 5.125], [9.163, 5.95, 4.452], [0.819, 8.879, 5.672], [5.587, 8.875, 6.982], [5.054, 8.706, 0.94], [8.132, 10.237, 5.975], [12.236, 7.838, 9.392], [4.343, 3.492, 2.503], [8.731, 11.106, 3.148], [7.29, 6.208, 1.576], [3.592, 1.28, 7.378], [1.008, 3.415, 6.389], [2.567, 3.599, 9.074], [11.873, 9.819, 2.745], [7.818, 4.057, 6.915], [6.473, 11.604, 1.039], [2.687, 8.794, 8.362], [7.269, 10.013, 10.963], [4.252, 6.44, 3.125], [11.424, 3.143, 1.181], [8.745, 1.561, 0.381], [6.598, 6.19, 8.69]]}}, "run_times": ["tight r²SCAN relaxation in our DFT code, 6 runs (100 atoms): 43 to 101 s each on 16 vCPUs (AMD EPYC, Intel Xeon).", "r²SCAN relaxations in our DFT code at a strain of each sign, 22 runs (100 atoms): 72 to 322 s each on 16 vCPUs (AMD EPYC, Intel Xeon)."]}